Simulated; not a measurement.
{"formula": "Ba3In2Ge3", "space_group": "Cmcm", "property": "orbital make-up of the electronic states", "method": {"name": "r²SCAN, with Löwdin's projections of the states", "program": "our DFT code", "known_error": "In our tests on 61 crystals, our DFT code and VASP agreed within 0.05 eV on a centre and 1 point on a share nine times in ten, but another choice of orbitals often changes a share by 10 to 60% of itself, and typically moves a centre by 0.1 eV, or by 0.3 for an early metal's d and 0.7 for a metal's p."}, "notes": ["Our DFT code projects the states on free atoms' orbitals, made orthogonal by Löwdin's method, and our own script averages over energy, so counts and shares are approximate.", "A shell's centre is the mean energy of the middle 80% of its filled states, over all its element's atoms, and its marks are the means around their 10% and 90% points. Its count includes its share of the bonds, so a formally empty shell has one too.", "Energies are from the Fermi level, and states are counted down to −17 eV. A shell may have gaps between its marks, so its centre is a mean and needn't be a level. Weight in a distant band can pull a mark far out, and the centre too.", "Densities of states are of both spins, and are converged to about 5%, except beside narrow peaks and in dips. Those at the Fermi level are averaged over about 0.1 eV, so beside a steep edge they take in its tail.", "The rest of the states lies in shells that aren't named, such as most elements' outer s, or in no orbital, as between the atoms. Most metals' empty p shells aren't projected on, so their neighbours' counts and shares take in part of that weight.", "The empty d shell of Ba is projected on for the shares, and not for the counts.", "The d shell of Ba is wide enough to take in part of the neighbours' states, so its weight at the Fermi level can be too high.", "These states are calculated without spin–orbit coupling, which would split Ba 5p and In 5p."], "structure": {"cell": {"a": 4.713, "b": 13.156, "c": 16.016}, "sites": [["Ba", "4c", 0, 0.1587, 0.25], ["Ba", "8f", 0, 0.4351, 0.1067], ["In", "8f", 0, 0.2604, 0.5923], ["Ge", "4c", 0, 0.8524, 0.25], ["Ge", "8f", 0, 0.1339, 0.0481]], "relaxed_in": "r²SCAN", "starting_structure": "a calculated one from the Alexandria database"}, "values": {"filled_shells": {"Ba 5p": {"electrons_per_atom": 5.9, "centre_eV": -14.17, "lower_mark_eV": -14.5, "upper_mark_eV": -13.7}, "In 5s": {"electrons_per_atom": 1.2, "centre_eV": -5.91, "lower_mark_eV": -9.5, "upper_mark_eV": -3.5}, "In 5p": {"electrons_per_atom": 2.2, "centre_eV": -3.57, "lower_mark_eV": -9.9, "upper_mark_eV": -1.1}, "Ge 4s": {"electrons_per_atom": 1.6, "centre_eV": -7.99, "lower_mark_eV": -9.7, "upper_mark_eV": -4.0}, "Ge 4p": {"electrons_per_atom": 3.5, "centre_eV": -2.02, "lower_mark_eV": -5.6, "upper_mark_eV": -0.7}}, "states_at_the_fermi_level_per_eV_per_atom": 0.18, "mean_states_per_eV_per_atom_in_ranges_from_the_fermi_level": {"−1.5 to 0 eV": 0.52, "−0.3 to 0 eV": 0.19, "0 to 0.3 eV": 0.23, "0 to 1.5 eV": 0.58}, "shares_at_the_fermi_level_percent": {"Ba 5d": 44, "Ge 4p": 33, "In 5p": 10, "Ge 4s": 2, "In 5s": 2, "the rest": 8}, "states_at_the_fermi_level_per_eV_per_atom_of_its_element": {"Ba 5d": 0.21, "In 5s": 0.016, "In 5p": 0.072, "Ge 4s": 0.011, "Ge 4p": 0.15}}, "ground_state": {"method": "r²SCAN", "program": "our DFT code", "energy_above_hull_meV_per_atom": 52, "magnetic_order": "none"}, "notes_on_the_results": {"notes": ["Within 1.5 eV of the Fermi level the density of states, per eV and atom and averaged over about 0.1 eV, is highest (1.03) at −1.45 eV. It stays above half of that from −2.12 to −0.83 eV, which reaches beyond those 1.5 eV. Within 1.5 eV of the Fermi level it is lowest (0.16) at −0.05 eV."]}, "run_times": {"this_property": ["Our DFT code, r²SCAN single point with density of states, 2 runs (16 atoms, 192 k-points, 900-point k-mesh for the density of states): 66 s to 2.4 min each on 16 vCPUs.", "Of these, the runs added for the analysis of the shells (methods run: r²SCAN) used 18 vCPU-minutes.", "Of these, the runs added for the analysis of the Fermi level (methods run: r²SCAN) used 38 vCPU-minutes.", "A calculation may also rest on runs that weren't added for it."]}}